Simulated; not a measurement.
{"property": "XPS core-level shifts at a defect", "host": "hafnon, HfSiO₄", "formula": "HfSiO4", "space_group": "I4_1/amd", "defect": "Ti on a site of Hf", "symbol": "Ti_Hf(0)", "charge": 0, "series": ["Core-level shifts of the host's atoms around a guest on a site of Hf in hafnon, HfSiO₄"], "method": "Every value is calculated by DFT, and not measured, in the plane-wave PAW program VASP 6.6.1. The cell has 180 sites, on a lattice from r²SCAN in our DFT code, with one mean-value k-point, a cutoff of 410 eV and the PAW files Hf_sv_GW, O, Si_GW and Ti_sv. The start is the lowest state of this charge in an earlier search of many sites, shapes and spins, in r²SCAN and HSE06. Its relaxation is in the meta-GGA r²SCAN, as a closed shell. That state's bonds, charges and core levels are used to choose at most three atoms, within 5.5 Å of the defect. On that structure, r²SCAN, the screened hybrid HSE06 and the GGA PBEsol give each one's binding energy as the difference of two total energies (ΔSCF), without and with a whole core hole. Its electron leaves the cell, the valence electrons relax, and the atoms and the other core electrons are held. The hole has no spin, and there is no spin–orbit coupling. Such an energy holds a constant of the PAW file, so only its shift is given, from a reference in the same supercell. Our own code aligns each cell with the perfect one by its far atoms' core levels, and takes out the potential of a charged defect's images, as Kumagai and Oba's point charges (Phys. Rev. B 89, 195205) in the crystal's calculated static permittivity. Bader charges are from critic2, with the smooth valence density summed in the whole density's basins, so they can differ from all-electron ones. The warm-ups start from neutral atoms' density, which in a charged cell draws a harmless warning from VASP's mixer (BRMIX).", "definitions": "A positive shift is to a higher binding energy. It's that between two peaks of one sample, with one Fermi level, in the limit of few defects. A defect that moves the Fermi level also moves all the peaks together, which isn't counted. A charged defect's own potential is counted, with no screening by free carriers or by a nearby defect of the other sign. The initial-state part is from the Kohn–Sham core level in the ground state, and the screening part is the rest, which is negative where the electrons screen the hole better than at the reference. The final state is the one that an SCF with a closed shell reached, and there are no satellites, widths or intensities. Few atoms lie beside a dilute defect, so a shift doesn't show that its peak could be seen. A small v is a vacancy.", "lab_check": "This method missed its lab check, whose mark was a mean miss of 25%. On 36 shifts of a host's atom with one or two known bonds changed, r²SCAN's mean miss was 0.63 eV, or 56% of the measured shifts' mean size (59% in HSE06 and 52% in PBEsol). Of the 34 that were measured at 0.3 eV or more, it gave 33 the right sign and 1 almost no shift, but it gave the smaller shift of Si–H in silicon the wrong sign. All are lines of O, C, Si, Ge or As, so no metal's line was checked, and none was measured at a lone defect in a bulk crystal. They are of the same bond at a surface, at an interface or in a film, where its strain, screening and charge differ. Our shift was too large in 13 of the 14 where our defect was charged (mostly O–H), and too small in 15 of the 22 where it was neutral. On 6 shifts between two forms of a guest, mostly in heavily doped or implanted samples, r²SCAN's mean miss was 2.55 eV (89%), with every sign right. Most of that miss is from two shifts in SiO₂ between forms of opposite charge, which it made about 2.5 times too large.", "known_error": "In our tests in r²SCAN, a cell about twice as large moved 35 shifts at 16 charged defects by a mean 0.02 eV (1.5% of their mean size) and at most 0.08, and 12 shifts at 6 neutral ones by a mean 0.04 eV (6%) and at most 0.15, at a deep defect in silicon. A cutoff of 600 eV with harder PAW files for the light elements moved 20 shifts by a mean 0.01 eV (0.7%). Like atoms' core levels in the perfect cells differ by up to 0.04 eV, and mostly by under 0.01, so a shift of under 0.1 eV means little. Searching 61 defects again, with three times the random moves, found a lower state at 7 of their 183 stable charges (4%).", "notes": ["Ti's own line isn't given, as this defect is the reference for Ti's other forms in this crystal.", "In our tests on a few gas molecules, the frozen core of this PAW file for Si made Si 2p shifts about 10% larger than all-electron ΔSCF's in PySCF with bonds to F or Cl, and about 20% with bonds to O."], "lines": [{"line": "O 1s", "atom": "O3", "which": "the O whose bonds the defect changes most, or one of several such, which is on or near a site of its own, 2.0 Å from the nearest part of the defect", "neighbours_in_r²SCAN": "1 Si at 1.63 Å, 1 Ti at 2.04 Å and 1 Hf at 2.29 Å", "Bader_charge_in_r²SCAN_e": -1.44, "against": "the line of O in the perfect crystal", "shift_eV": {"r²SCAN": -0.15, "HSE06": -0.12, "PBEsol": -0.15}, "agreement_between_methods": "The three methods agree on the sign. They span 0.03 eV, or 21% of their mean size.", "parts_in_r²SCAN_eV": {"initial_state": 0.14, "screening": -0.29}, "alignment_and_images_included_in_r²SCAN_eV": -0.04, "reference_sites_in_r²SCAN": [{"neighbours": "1 Si at 1.62 Å and 2 Hf at 2.12 to 2.26 Å", "Bader_charge_e": -1.48}]}, {"line": "Si 2p", "atom": "Si14", "which": "of the Si at and around the defect, the one with the largest initial-state shift, which is on or near a site of its own, 3.6 Å from the nearest part of the defect", "neighbours_in_r²SCAN": "4 O at 1.63 to 1.64 Å", "Bader_charge_in_r²SCAN_e": 3.18, "against": "the line of Si in the perfect crystal", "shift_eV": {"r²SCAN": 0.01, "HSE06": 0.02, "PBEsol": 0.0}, "agreement_between_methods": "The three methods agree that it's within 0.1 eV of zero. They span 0.02 eV.", "parts_in_r²SCAN_eV": {"initial_state": 0.06, "screening": -0.05}, "alignment_and_images_included_in_r²SCAN_eV": -0.04, "reference_sites_in_r²SCAN": [{"neighbours": "4 O at 1.62 Å", "Bader_charge_e": 3.19}]}], "structure_in_r²SCAN": {"shape": "One Ti lies on an 8-fold site of Hf, with 8 O at 2.04 to 2.23 Å.", "largest_force_eV_per_Å": 0.02, "triplet_above_the_closed_shell_at_this_structure_and_k_point_eV": 3.7, "nearest_and_most_shifted_atoms": {"columns": "atom, x, y and z (Å from the defect's middle), Bader charge (e), and initial-state shift (eV; Hf 4f, O 1s and Si 2p) from its own site in the perfect crystal, or for one of the defect's own atoms from its reference", "rows": ["Ti1 0.000 0.000 0.000 +2.40 –", "O2 1.994 -0.002 0.415 -1.44 +0.14", "O3 -1.994 0.002 0.415 -1.44 +0.14", "O4 -0.002 -1.994 -0.417 -1.44 +0.14", "O5 0.001 1.995 -0.417 -1.44 +0.14", "O6 0.000 1.204 1.876 -1.44 +0.03", "O7 0.001 -1.203 1.877 -1.44 +0.03", "O8 -1.203 0.000 -1.880 -1.44 +0.02", "O9 1.204 0.001 -1.880 -1.44 +0.02", "Si10 0.000 0.000 2.963 +3.18 -0.03", "Si11 0.000 0.000 -2.967 +3.18 -0.04", "Si12 3.228 -0.002 1.487 +3.18 +0.06", "Si13 -3.228 0.002 1.487 +3.18 +0.06", "Si14 -0.001 -3.228 -1.491 +3.18 +0.06", "Si15 0.001 3.228 -1.491 +3.18 +0.06", "Hf16 0.000 -3.266 1.486 +2.74 -0.04"]}, "primitive_cell_Å": ["3.2906 3.2906 2.9854", "-3.2906 -3.2906 2.9854", "3.2906 -3.2906 -2.9854"], "supercell_matrix": [[3, 1, 1], [-1, 0, 2], [-2, -3, -2]], "nearest_image_Å": 13.7}, "run_times": ["r²SCAN relaxation in VASP, with core levels and a triplet's single point (180 atoms): 1,825 s on 16 vCPUs (AMD EPYC).", "r²SCAN relaxation of the perfect cell in VASP, with core levels (180 atoms): 632 s on 16 vCPUs (AMD EPYC).", "r²SCAN single point in VASP, and its Bader charges in critic2, 2 runs (180 atoms): 389 to 455 s each on 16 vCPUs (Intel Xeon).", "r²SCAN single points without a core hole and with each, in VASP, from a semilocal warm-up, 3 runs (180 atoms): 957 to 2,298 s each on 16 vCPUs (AMD EPYC, Intel Xeon).", "HSE06 single point without a core hole, in VASP, from a semilocal warm-up, 2 runs (180 atoms): 2,839 to 2,858 s each on 16 vCPUs (AMD EPYC, Intel Xeon).", "HSE06 single point with a core hole, in VASP, from a semilocal warm-up, 4 runs (180 atoms): 2,004 to 2,689 s each on 16 vCPUs (AMD EPYC).", "PBEsol single points without a core hole and with each, in VASP, from a semilocal warm-up, 3 runs (180 atoms): 499 to 740 s each on 16 vCPUs (AMD EPYC).", "PBEsol single point without a core hole, in VASP, from a semilocal warm-up (180 atoms): 259 s on 16 vCPUs (AMD EPYC)."]}